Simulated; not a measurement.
{"formula": "Eu3As2S8", "space_group": "R-3c", "property": "surface energy and band edges", "of": {"face": "(1 0 -1 1)", "termination": "S, with EuS at 0.13 Å beneath it as cut"}, "method": {"name": "r²SCAN+rVV10 on a slab", "program": "dft"}, "notes": ["The cut breaks 11.6 Eu–S (2.90 to 3.37 Å) and 2.3 As–S (2.18 Å) bonds per nm², for the two new faces together.", "The slab is bare and stoichiometric. A learned potential (PET-OMat) chose its cut and starting positions, from which r²SCAN+rVV10 relaxed it, with its middle held.", "The remaining notes are on the crystal's structure and ground state.", "r²SCAN can make the volume of a compound of divalent Eu 5% too small.", "r²SCAN puts europium's filled 4f states too high, so the real gap may be much wider than r²SCAN's.", "r²SCAN+rVV10 can choose the wrong magnetic order, or give one to a crystal that really has none."], "caution": "Some of these results are doubtful; see the notes after them.", "values": {"surface_energy_J_per_m2": null, "ionisation_energy_eV": null, "electron_affinity_eV": null}, "structure": {"cell": {"a": 9.078, "c": 27.301}, "sites": [["Eu", "18e", 0.3216, 0, 0.25], ["As", "12c", 0, 0, 0.1599], ["S", "12c", 0, 0, 0.0788], ["S", "36f", 0.0369, 0.2435, 0.6858]], "relaxed_in": "r²SCAN+rVV10", "starting_structure": "a measured one from the Crystallography Open Database", "slab": {"atoms": 78, "thickness_A": 22.7, "surface_cell": {"a": 9.08, "b": 10.5, "gamma": 115.6}}}, "ground_state": {"method": "r²SCAN+rVV10", "program": "dft", "energy_above_hull_meV_per_atom": 39, "magnetic_order": "antiferromagnetic", "kind_of_order_is_decided_in_this_method": false}, "notes_on_the_results": {"notes": ["More than 3.5 Å below the face, neighbouring atoms move 0.6 Å against each other as the slab relaxes, so it may no longer be a piece of this crystal. So its figures are unreliable, and none is given as a value.", "The remaining notes are on the crystal's structure and ground state.", "Its volume ends 5% smaller than in the measured structure from which it began, which is beyond the usual error.", "The magnetic order is undecided, since the lowest states are too close to rank with confidence.", "The gap depends on the order: in r²SCAN+rVV10 and on the same k-points, another state, with a net moment of 7.0 μB per formula unit, has a gap that is 0.07 eV narrower."], "on_the_method": {"known_error": "None applies, since it gives no value."}}, "run_times": {"this_property": ["The learned potential PET-OMat, first guess at the structure, which DFT may not use (26 atoms): 9 s on 4 vCPUs (AMD EPYC).", "The learned potential PET-OMat, screening and relaxations of candidate slabs, 4 runs: from 52 s (at most 96 atoms, 1 face) to 4.2 min (at most 200 atoms, 4 faces) on 16 vCPUs, summing to 11 min.", "r²SCAN+rVV10 relaxation in a fixed cell, 13 runs (spin-polarised, cell with vacuum): from 1.9 min (52 atoms, 9 k-points, 7 steps) to 16 min (78 atoms, 16 k-points, 9 steps) on 16 vCPUs (AMD EPYC), summing to 69 min.", "r²SCAN+rVV10 single point, 16 runs (spin-polarised): from 35 s (52 atoms, 4 k-points, cell with vacuum) to 12 min (78 atoms, 36 k-points, cell with vacuum) on 16 vCPUs, summing to 59 min.", "r²SCAN+rVV10 single point, 2 runs (78 atoms, 36 k-points, spin-polarised, cell with vacuum): 6.5 to 12 min each on 32 vCPUs.", "r²SCAN+rVV10 single point with band energies, 3 runs (spin-polarised): from 14 s (26 atoms, 16 k-points, bands at 1 k-point) to 3.2 min (78 atoms, 12 k-points, bands at 12 k-points, cell with vacuum) on 16 vCPUs (AMD EPYC), summing to 3.7 min.", "HSE06 single point with band energies (26 atoms, 16 k-points, bands at 1 k-point, spin-polarised): 49 s on 32 vCPUs (AMD EPYC).", "HSE06 single point, 2 runs (52 atoms, spin-polarised, cell with vacuum): 4.1 min (4 k-points) and 11 min (9 k-points) on 16 vCPUs (AMD EPYC).", "HSE06 single point (52 atoms, 6 k-points, spin-polarised, cell with vacuum): 9.6 min on 32 vCPUs (Intel Xeon).", "Together these used 57 vCPU-hours.", "These runs were for 5 cuts of its faces together."]}}